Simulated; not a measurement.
{"formula": "Hf2WZn", "space_group": "P4/mmm", "property": "optical response and colour of a metal", "method": {"name": "r²SCAN", "program": "dft", "known_error": "In our tests on 21 metals, its reflectance near 633 nm missed the measured one by 4 percentage points in the median, but by 19 to 28 in copper, TiN and AuAl₂, and in an earlier test by 38 in VN."}, "notes": ["The spectrum is that of independent particles, without local fields or spin–orbit coupling. The free electrons' damping isn't calculated, but taken as 0.1 eV. The transitions between bands are smeared by 0.1 eV, and their lifetimes, which would smooth peaks and dips, are left out.", "A reflectance is a flat surface's at normal incidence, and the colour is that of its mirror reflection in daylight. They and ε are means over polarisations. The film is free-standing and has that mean ε, and the sunlight is AM1.5G. The sphere is far smaller than the wavelength, and a value for a range is a mean over photon energy. The dip is the lowest clear local minimum from 390 to 750 nm, and its place is only rough.", "The lowest plasmon is taken as the first energy at which ε₁ rises through zero with an ε₂ under 2, or under 5 if that zero is sharp. The strongest peak of energy loss can lie far higher. Over 8 eV ε₁ often grazes zero, so the plasmon can be many eV wide, and another zero could have counted. Its energy hasn't been tested against measurement."], "values": {"unscreened_plasma_energy_of_free_electrons_eV": 4.74, "least_unscreened_plasma_energy_over_polarisations_eV": 3.89, "polarisation_of_plasmon_and_onset": "across c", "lowest_plasmon_eV": 19.32, "interband_onset_eV": null, "reflectance_percent": {"450 nm": 44, "550 nm": 44, "633 nm": 45, "650 nm": 45}, "permittivity_at_633_nm": {"ε1": 6.2, "ε2": 15}, "dip_in_reflectance": {"wavelength_nm": 480, "reflectance_percent": 42}, "interband_ε2": {"0.5 eV": 60, "0.75 eV": 39, "1 eV": 18, "1.25 eV": 15, "1.5 eV": 16, "2 eV": 15, "3 eV": 18, "5 eV": 12}, "colour_CIELAB": {"L*": 72, "a*": 2, "b*": 1, "C*": 2}, "sunlight_absorbed_by_an_opaque_piece_percent": 46, "daylight_through_a_10_nm_film_percent": 29, "width_of_hyperbolic_range_eV": 0.0, "absorption_of_a_small_sphere_in_water_um2_per_um3": {"400 to 700 nm": 12, "700 to 1350 nm": 7.6}, "mean_interband_ε2_from_800_to_2500_nm": 28}, "structure": {"cell": {"a": 3.363, "c": 6.471}, "sites": [["Hf", "2g", 0, 0, 0.2416], ["W", "1c", 0.5, 0.5, 0], ["Zn", "1d", 0.5, 0.5, 0.5]], "relaxed_in": "r²SCAN", "starting_structure": "a calculated one from the Alexandria database"}, "ground_state": {"method": "r²SCAN", "program": "dft", "energy_above_hull_meV_per_atom": 98, "magnetic_order": "none"}, "notes_on_the_results": {"notes": ["The free electrons' plasma energy is 4.74 eV (5.1 across c and 3.9 along c). The plasmon is given for light polarised across c, where the crystal conducts best. That polarisation's ε₁ first rises through zero at 1.66 eV, but with an ε₂ of 14 that is too damped to count as a plasmon. The lowest zero that is sharp, or has little loss, is the plasmon at 19.32 eV.", "Up to 8 eV, the mean ε₂ of the transitions between bands has a local peak of 20 at 3.6 eV. For light polarised across c, the ε₂ of the transitions between bands is already over 1 at 0.3 eV, the lowest energy that is looked at, so no onset is given. A clear window, in which it stays under 1 just above the plasmon, is looked for only where the plasmon lies under 5 eV.", "At 633 nm, depending on the polarisation, it reflects 46% across c and 43% along c, a contrast of 3 points.", "The absorption of a small sphere of it in water has no strong, clear peak between 0.5 and 5 eV, but rises to 42 μm² per μm³ by 5 eV. The sphere's plasmon needs ε₁ near −3.5 and a small ε₂.", "From 1.21 eV to 1.65 eV, ε₁ is negative for one polarisation and positive for another, and that is the widest of several such stretches. But to count as hyperbolic it has to be larger in size than ε₂ in both, and no such range is 0.05 eV wide. Within that stretch it comes nearest at 1.29 eV, where ε is −6.4 + 18i across c and 4.5 + 12i along c."]}, "run_times": {"this_property": ["r²SCAN single point with independent-particle optics (4 atoms, 810 k-points, 405-point k-mesh for the optics, 78 bands, k·p interpolation between the k-points): 71 s on 4 vCPUs (Intel Xeon)."]}}